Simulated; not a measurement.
{"formula": "CsCl", "space_group": "Pm-3m", "property": "Bader charges", "method": {"name": "r²SCAN+rVV10, with Bader's analysis of the density", "program": "our DFT code", "known_error": "In our tests on over 100 crystals, our DFT code's and VASP's mean charges of an element differed by 0.01 e in the median, and by about 0.3 e at most, in perchlorates, where our DFT code's match a calculation with all the electrons."}, "notes": ["A Bader charge is not an oxidation state: in a salt it's usually smaller, and in an alloy it also counts how the atoms share the space.", "Our own script averages the atoms' charges, and gives any maximum of the density on a bond between two like atoms of a non-metal or metalloid to those atoms.", "The remaining notes are on the crystal's structure and ground state.", "The gap of a halide in r²SCAN+rVV10 is typically 25 to 35% too narrow, by our tests."], "values": {"mean_charges_e": {"Cs": 0.85, "Cl": -0.85}, "mean_basin_volumes_Å3": {"Cs": 34.7, "Cl": 33.5}}, "structure": {"cell": {"a": 4.085}, "sites": [["Cs", "1a", 0, 0, 0], ["Cl", "1b", 0.5, 0.5, 0.5]], "relaxed_in": "r²SCAN+rVV10", "starting_structure": "a measured one from the Crystallography Open Database"}, "ground_state": {"method": "r²SCAN+rVV10", "program": "our DFT code", "energy_above_hull_meV_per_atom": 0, "magnetic_order": "none"}, "run_times": {"this_property": ["Our DFT code, r²SCAN+rVV10 single point with Bader charges (2 atoms, 9×9×9 k-mesh): 3 s on 4 vCPUs (AMD EPYC)."]}}